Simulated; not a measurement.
{"formula": "SrIrO3", "space_group": "Pnma", "property": "magnetic moments under pressure", "method": {"name": "r²SCAN, from cells of slightly less and more volume with the shape and atoms relaxed, at 0 K", "program": "dft", "known_error": "In our tests of r²SCAN on three strongly magnetic metals, the net moment's fall with pressure was within 12% of the measured one in two of them, but three times too small in YFe₂, and in 29 crystals whose d ln m/d ln V was 1 or more, another meta-GGA found no magnetic order in half, and typically differed by a factor of two in the rest."}, "notes": ["The values leave out spin–orbit coupling.", "The remaining notes are on the crystal's structure and ground state.", "A real form can lie above another if it is made at high pressure or temperature. DFT can also misrank two forms, as r²SCAN puts rutile above anatase, and hcp Co above bcc.", "Without a U, r²SCAN can turn an insulating oxide or halide with moments into a metal.", "r²SCAN can give a metal moments that are too large, or that the real one lacks, and can choose the wrong order."], "caution": "The crystal's structure or ground state is in some doubt; see the notes after the results.", "structure": {"cell": {"a": 5.594, "b": 7.883, "c": 5.581}, "sites": [["Sr", "4c", 0.0381, 0.25, 0.4932], ["Ir", "4a", 0, 0, 0], ["O", "4c", 0.4874, 0.25, 0.5751], ["O", "8d", 0.208, 0.5385, 0.7078]], "relaxed_in": "r²SCAN", "starting_structure": "a calculated one from the Materials Project"}, "values": {"log_moment_slope_with_log_volume": 0.24, "hydrostatic_bulk_modulus_GPa": 189}, "measured": ["Measured: bulk modulus 187.1 GPa."], "ground_state": {"method": "r²SCAN", "program": "dft", "energy_above_hull_meV_per_atom": 50, "magnetic_order": "ferromagnetic"}, "notes_on_the_results": {"notes": ["With 2% less and more volume (steps of 0.02 in ln V), and the shape and atoms relaxed, in the same magnetic order, the pressure changes by +3.95 and −3.62 GPa, which is a bulk modulus of 189 GPa. Each 1% of volume changes a by 0.42%, b by 0.31% and c by 0.27%.", "The integral of the spin density's size, which is 0.20 μB per atom, changes by −0.52% when squeezed and by +0.45% when stretched, so d ln m/d ln V is 0.24. The net moment changes by −0.004 and +0.003 μB per formula unit.", "The remaining notes are on the crystal's structure and ground state.", "The crystal lies 50 meV per atom above another structure of this formula, one built by analogy with a form of CaIrO₃, in space group Cmcm.", "The moments vanish in a run with spin–orbit coupling, so the magnetic order that is given may exist only without it."]}, "run_times": {"this_property": ["r²SCAN relaxation in a fixed cell, 6 runs (20 atoms, 350 k-points, spin-polarised): from 25 s (2 steps) to 60 s (3 steps) on 16 vCPUs (AMD EPYC), summing to 4.4 min."]}}